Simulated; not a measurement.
{"formula": "Y2Mg3Cu", "space_group": "R-3m", "property": "relaxed structure and formation energy", "method": {"name": "r²SCAN", "program": "dft", "known_error": "On alloys and other crystals with few anions or none in our tests, it missed measured formation enthalpies by 0.05 eV per atom and volumes by 1.5% on average. Its competing phases and elements may have used any of our builds. Put on one zero, their energies agreed within 0.13 meV per atom in nine of ten, but about one magnetic run in fifty ended in another state."}, "notes": ["A learned potential took the relaxation's first steps, and DFT finished it. No distortion of lower symmetry was looked for, except any that an order of spins or orbitals brings, so the crystal may be unstable against one.", "The hull is built from a list of measured and predicted phases of these elements, in the same method. Most of those were relaxed by a learned potential and then loosely by DFT, which in a few left the potential's cell as it was.", "In our tests the cohesive energies of 22 transition metals missed by 0.4 eV per atom on average, and a compound carries its elements' errors in proportion.", "The states at the Fermi level are averaged over about 0.1 eV.", "The formation energy is relative to hcp Y (ferromagnetic in r²SCAN, unlike the real metal; the moments lower that metal by about 40 meV per Y atom), hcp Mg and fcc Cu.", "Our list of phases has no other structure of this formula, so none was compared."], "values": {"formation_energy_eV_per_atom": -0.076, "energy_above_hull_meV_per_atom": 80, "cohesive_energy_eV_per_atom": 2.95, "band_gap_eV": 0.0, "states_at_fermi_level_per_eV_per_atom": 0.62, "unenhanced_sommerfeld_coefficient_mJ_per_K2_per_mol_of_atoms": 1.45, "density_g_per_cm3": 3.74, "volume_Å3_per_atom": 23.26, "magnetic_order": "none", "dimensions_of_bonding": 3, "is_polar": false, "nearest_neighbours_Å": {"Mg–Cu": 2.89, "Y–Mg": 3.37}, "neighbours": {"Y": "9 Mg (3 at 3.37 and 6 at 3.43 Å), 3 Cu at 3.43 Å and 4 Y (1 at 3.56 and 3 at 3.57 Å)", "Mg": "2 Cu at 2.89 Å, 4 Mg at 2.93 Å and 6 Y (2 at 3.37 and 4 at 3.43 Å) [icosahedron]", "Cu": "6 Mg at 2.89 Å and 6 Y at 3.43 Å [icosahedron]"}, "lowest_mixture_of_other_formulas": [{"formula": "YMg2", "space_group": "P6_3/mmc", "share_of_atoms": 0.5, "formation_energy_eV_per_atom": -0.108, "structure_is_from": "the Materials Project"}, {"formula": "Y2MgCu2", "space_group": "P4/mbm", "share_of_atoms": 0.318, "formation_energy_eV_per_atom": -0.232, "structure_is_from": "the Materials Project"}, {"formula": "Y5Mg13Cu5", "space_group": "Cmcm", "share_of_atoms": 0.182, "formation_energy_eV_per_atom": -0.157, "structure_is_from": "the Materials Project"}], "energy_above_that_mixture_meV_per_atom": 80}, "structure": {"cell": {"a": 5.857, "c": 14.091}, "sites": [["Y", "6c", 0, 0, 0.3736], ["Mg", "9d", 0.5, 0, 0.5], ["Cu", "3a", 0, 0, 0]], "relaxed_in": "r²SCAN", "before_relaxation": {"source": "a calculated one from the Alexandria database", "space_group": "R-3m", "cell": {"a": 5.892, "c": 13.991}, "sites": [["Y", "6c", 0, 0, 0.374], ["Mg", "9d", 0.5, 0, 0.5], ["Cu", "3a", 0, 0, 0]]}}, "notes_on_the_results": {"notes": ["No lower state came from starting with parallel or opposed spins."]}, "run_times": {"relaxation_and_ground_state": ["The learned potential PET-MAD, first guess at the structure, which DFT may not use (6 atoms): 13 s on 4 vCPUs (AMD EPYC).", "r²SCAN single point, 9 runs: from 6 s (6 atoms, 6×6×6 k-mesh, light settings) to 17 s (12 atoms, 108 k-points, spin-polarised, light settings) on 4 vCPUs (AMD EPYC), summing to 1.8 min.", "r²SCAN single point, 2 runs (12 atoms, 108 k-points, spin-polarised, light settings): 10 to 12 s each on 16 vCPUs (AMD EPYC).", "r²SCAN relaxation (6 atoms, 7×7×7 k-mesh, 4 steps): 13 s on 4 vCPUs (AMD EPYC).", "r²SCAN single point with band energies (6 atoms, 7×7×7 k-mesh, bands at 189 k-points): 16 s on 4 vCPUs (AMD EPYC).", "Together these used 16 vCPU-minutes."]}}